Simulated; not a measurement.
{"formula": "Rb4MnF6", "space_group": "R-3c", "property": "Bader charges", "method": {"name": "r²SCAN+U (U = 1.7 eV on Mn), with Bader's analysis of the density", "program": "our DFT code", "known_error": "In our tests on over 100 crystals, our DFT code's and VASP's mean charges of an element differed by 0.01 e in the median, and by about 0.3 e at most, in perchlorates, where our DFT code's match a calculation with all the electrons."}, "notes": ["A Bader charge is not an oxidation state: in a salt it's usually smaller, and in an alloy it also counts how the atoms share the space.", "Our own script averages the atoms' charges, and gives any maximum of the density on a bond between two like atoms of a non-metal or metalloid to those atoms.", "The remaining notes are on the crystal's structure and ground state.", "In our tests on five chlorides and bromides, the gap in r²SCAN with a U was up to 1.5 eV too narrow. We have tested no fluoride, whose gap may be several eV too narrow.", "r²SCAN+U can choose the wrong magnetic order, or give one to a crystal that really has none."], "caution": "The crystal's structure or ground state is in some doubt; see the notes after the results.", "structure": {"cell": {"a": 10.542, "c": 13.329}, "sites": [["Rb", "6a", 0, 0, 0.25], ["Rb", "18e", 0.3645, 0, 0.25], ["Mn", "6b", 0, 0, 0], ["F", "36f", 0.0214, 0.1752, 0.4067]], "relaxed_in": "r²SCAN+U (U = 1.7 eV on Mn)", "starting_structure": "a calculated one from the Alexandria database"}, "values": {"mean_charges_e": {"Rb": 0.89, "Mn": 1.61, "F": -0.86}, "mean_basin_volumes_Å3": {"Rb": 25.6, "Mn": 9.8, "F": 16.4}}, "ground_state": {"method": "r²SCAN+U", "program": "our DFT code", "energy_above_hull_meV_per_atom": 16, "magnetic_order": "ferromagnetic", "kind_of_order_is_decided_in_this_method": false}, "notes_on_the_results": {"notes": ["The remaining notes are on the crystal's structure and ground state.", "The magnetic order is undecided, since the lowest states are too close to rank with confidence.", "The gap depends on the order: in r²SCAN+U and on the same k-points, another state, with opposed spins and no net moment, has a gap that is 0.10 eV wider."]}, "run_times": {"this_property": ["Our DFT code, r²SCAN+U single point with Bader charges (22 atoms, 108 k-points, spin-polarised): 39 s on 16 vCPUs (Intel Xeon)."]}}